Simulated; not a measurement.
{"material": "amorphous Al₀.₇Sm₀.₃O₁.₅ on SiGe", "family": "amorphous insulators on silicon, germanium and other cubic channels", "design": {"channel": "SiGe", "host": "Al", "guest": "Sm", "share": 0.3, "nitrogen": 0}, "what": "band alignment of amorphous Al₀.₇Sm₀.₃O₁.₅ and SiGe(001), as the mean of 10 stacks", "method": "A stack is periodic, with two abrupt interfaces on SiGe(001), and has no native oxide, interlayer or hydrogen. No fixed charge is added. The insulator has just enough extra anions to take the electrons of the faces' cut bonds. The channel is an unstrained, ordered cell of eight atoms, and not a random alloy. The insulator was melted and quenched between the faces by the learned potential PET-MAD, with every mass set to 25 u, under restraints that keep the channel whole, its back bonds free of anions, the anions apart and the film unpolarised. Then r²SCAN relaxed it for up to about eight steps at one k-point, with the channel's inner planes held, and lined up the two sides by the potentials at their atoms. The insulator's edges are medians over 6 cells of the glass alone, which PET-MAD quenched and r²SCAN relaxed. They are from PBE0 with 1/ε∞ of exact exchange, in one snapshot of PET-MAD's zero-point and 300 K vibrations. The channel's edges are HSE06's at r²SCAN's lattice, with the valence edge raised as spin–orbit coupling raises r²SCAN's. The code is our DFT code, but for the channel's lattice and spin–orbit shift and the glass's ε∞, which are VASP's. VASP is version 6.6.1, in our patched build r9 for the channel, and our patched build r10 for the permittivity. Stacks and cells of the glass are tested by their structures, with limits of our own, and those that fail are left out of the means. A stack fails if no chain of bonds leads through its insulator, if it holds a molecule of N₂, or if it partly crystallised. A cell of the glass fails for either of the last two reasons, and also counts as partly crystallised if neighbouring cations' bond-order vectors q₆ overlap by over 0.5 on average. One with a bond between two anions is also run in r²SCAN on 2×2×2 k-points, and fails unless it has a gap of at least 0.5 eV there. Any that fail several tests are counted under only one. The method's own check against measurements was made without these tests. PET-MAD gives forces in two ways, as the gradient of its energy and by a quicker direct prediction, which needn't agree with it. The glass alone was quenched with the gradient. The stacks, and the glasses in the method's own check against measurements, were quenched with the direct forces. On average, the middles of the stacks' films are 90% as dense as the glass. In 2 of the 10 stacks that count, the potential bends inside the channel as if that had lost electrons to the film. The optical permittivity is from r²SCAN in VASP.", "check_against_measurements": {"summary": "This method failed its check, against internal photoemission from one group on 12 channels and photoemission from seven groups on silicon. Between channels, a change in the insulator's conduction edge over the channel's valence edge was 0.68 eV off (root mean square), where 0.5 was allowed and predicting no change gives 0.70. A change of insulator was 0.69 eV off for electrons, against 0.64, and 0.87 for holes, against 0.92. Without silica, both were about twice as far off as predicting no change. Against internal photoemission, the conduction edges of insulators other than silica lay 0.5 eV too low on silicon, on average, and 0.5 eV too high on germanium. Barriers for holes were 0.7 eV too high on average, and Al₂O₃'s and HfO₂'s on silicon 0.9 to 2.3 eV too high. Nine of the alloy channels weren't compared, SiGe among them. The channel's gap, which the barrier for electrons subtracts, is unchecked, as are the density, the permittivity and the bonds.", "properties": {}}, "known_limit": "Where our DFT code holds a lanthanide's 4f shell in the core, it uses pslibrary's PAW files with an added f projector. That projector was set by agreement with VASP, so a repeat in VASP isn't wholly independent.", "caveats": ["The potential feels no long-range field, and it sets where the ions near the interface end up, and so the interface's dipole. Melting eight pairs again in r²SCAN moved their mean barriers by up to 0.7 eV, and the standard errors leave that out.", "A stack has a gap if r²SCAN gives it over 0.3 eV at its one k-point. The others are averaged in, and the mean is unsound if they are the majority.", "The learned potential treated Sm as Y. DFT has Sm with its 4f shell in the core, so the edges leave out any 4f levels.", "By our own rule, a cell is partly crystallised if its cations' strongest Bragg peak is over half a perfect crystal's. Glassy ones have 0.15 to 0.4 of it, and some lie between.", "The hybrid's gaps of these glasses can miss those of real films by about 2 eV either way. Silica's is 9.9 eV against a measured 8.9 (Afanas'ev and Stesmans, 2000)."], "percent_of_stacks_with_a_gap": 90.0, "channel_gap_ev": 0.881, "values": {"electron_barrier_ev": 2.375, "hole_barrier_ev": 3.328, "insulator_gap_ev": 6.584, "density_g_cm3": 4.582, "optical_permittivity": 3.102}, "standard_errors_of_sampling": {"electron_barrier_ev": 0.143, "hole_barrier_ev": 0.157, "insulator_gap_ev": 0.075, "density_g_cm3": 0.059, "optical_permittivity": 0.031}, "standard_deviation_between_stacks_ev": 0.429, "with_the_glass_edges_from": {"r2scan": {"electron_barrier_ev": 1.632, "hole_barrier_ev": 1.822}, "hse06": {"electron_barrier_ev": 1.892, "hole_barrier_ev": 2.604}, "dielectric_dependent_pbe0_at_rest": {"electron_barrier_ev": 2.467, "hole_barrier_ev": 3.463}}, "tests_of_the_structures": {"stacks": {"calculated": 10, "passed": 10}, "cells_of_the_glass": {"calculated": 6, "passed": 6}}, "definitions": "The barrier for holes is the channel's valence edge less the insulator's, and that for electrons is the insulator's conduction edge less the channel's. By our own rule, the glass's valence edge passes over one filled level for every 20 anions, which in oxides usually puts it 0.2 to 0.7 eV under the highest, and with nitrogen can put it further. Its conduction edge passes over up to as many empty levels that are spread over fewer than ten atoms.", "run_times": ["r²SCAN and HSE06 on the channel's crystal in our DFT code (8 atoms): 40 s on 16 vCPUs (AMD EPYC).", "melt and quench of the insulator on the channel with PET-MAD, 10 runs (229 atoms): 768 to 1,662 s each on 16 vCPUs (AMD EPYC, Intel Xeon).", "r²SCAN relaxation of the stack in our DFT code, 10 runs (229 atoms): 138 to 386 s each on 16 vCPUs (AMD EPYC, Intel Xeon).", "melt, quench and vibrations of the glass with PET-MAD, on its energy's gradient, 6 runs (115 atoms): 4,129 to 4,262 s each on 4 vCPUs (AMD EPYC).", "r²SCAN relaxation of the glass in our DFT code, 6 runs (115 atoms): 127 to 180 s each on 16 vCPUs (AMD EPYC, Intel Xeon).", "levels of the glass in our DFT code, once with HSE06 and twice with dielectric-dependent PBE0, 6 runs (115 atoms): 174 to 303 s each on 16 vCPUs (AMD EPYC, Intel Xeon)."]}